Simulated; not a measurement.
{"formula": "BaSbO2F", "space_group": "Cmcm", "property": "relaxed structure and formation energy", "method": {"name": "r²SCAN", "program": "dft", "known_error": "On oxides and halides in our tests, it missed measured formation enthalpies by 0.07 eV per atom and volumes by 1% on average. Its competing phases and elements may have used any of our builds. Put on one zero, their energies agreed within 0.13 meV per atom in nine of ten, but about one magnetic run in fifty ended in another state."}, "notes": ["A learned potential took the relaxation's first steps, and DFT finished it. No distortion of lower symmetry was looked for, except any that an order of spins or orbitals brings, so the crystal may be unstable against one.", "The values with spin–orbit coupling rest on a further run, with no atom moved. All the others leave it out.", "The hull is built from a list of measured and predicted phases of these elements, in the same method. Most of those were relaxed by a learned potential and then loosely by DFT, which in a few left the potential's cell as it was.", "The formation energy is relative to bcc Ba, rhombohedral Sb, O₂ molecules and F₂ molecules.", "Our list of phases has no other structure of this formula, so none was compared.", "The gap in r²SCAN is typically 20 to 30% too narrow, by our tests."], "structure": {"cell": {"a": 5.56, "b": 12.583, "c": 5.328}, "sites": [["Ba", "4c", 0, 0.1456, 0.25], ["Sb", "4c", 0, 0.4282, 0.25], ["O", "8e", 0.2735, 0, 0], ["F", "4c", 0, 0.7573, 0.25]], "relaxed_in": "r²SCAN", "before_relaxation": {"source": "a calculated one from the Open Quantum Materials Database", "space_group": "Cmcm", "cell": {"a": 5.549, "b": 12.397, "c": 5.324}, "sites": [["Ba", "4c", 0, 0.1462, 0.25], ["Sb", "4c", 0, 0.4258, 0.25], ["O", "8e", 0.2712, 0, 0], ["F", "4c", 0, 0.7568, 0.25]]}}, "values": {"formation_energy_eV_per_atom": -2.558, "energy_above_hull_meV_per_atom": 86, "cohesive_energy_eV_per_atom": 4.79, "band_gap_eV": 3.3, "gap_is_direct": true, "least_direct_gap_eV": 3.3, "density_g_per_cm3": 5.52, "volume_Å3_per_atom": 18.64, "magnetic_order": "none", "formation_energy_with_spin_orbit_eV_per_atom": -2.552, "band_gap_with_spin_orbit_eV": 3.29, "least_direct_gap_with_spin_orbit_eV": 3.29, "dimensions_of_bonding": 3, "is_polar": false, "nearest_neighbours_Å": {"Sb–O": 2.04, "Ba–O": 2.73, "Ba–F": 2.93}, "neighbours": {"Ba": "4 O at 2.73 Å and 4 F (2 at 2.93 and 2 at 3.12 Å)", "Sb": "4 O at 2.04 Å [SbO₄, all to one side, with angles of 76, 81 and 128°]", "O": "2 Sb at 2.04 Å (104° apart) and 2 Ba at 2.73 Å", "F": "4 Ba (2 at 2.93 and 2 at 3.12 Å)"}, "shortest_distances_of_other_pairs_Å": {"Sb–Sb": 3.22, "Ba–Sb": 3.56}, "lowest_mixture_of_other_formulas": [{"formula": "BaSb2O4", "space_group": "C2/m", "share_of_atoms": 0.7, "formation_energy_eV_per_atom": -1.984, "structure_is_by_analogy": true}, {"formula": "BaF2", "space_group": "Fm-3m", "share_of_atoms": 0.3, "formation_energy_eV_per_atom": -4.183, "structure_is_from": "the Materials Project"}], "energy_above_that_mixture_meV_per_atom": 86}, "notes_on_the_results": {"notes": ["Through its 4 O and 4 F, Ba shares edges with 6 Ba and 2 Sb, and corners with 4 Ba and 4 Sb. Through its 4 O, Sb shares edges with 2 Ba and 2 Sb, and corners with 4 Ba.", "No moments survive from a start with parallel spins.", "The band gap is direct, at the zone-boundary point k = (0.5, 0.5, 0). The conduction bands are as low at a point near k = (0.47, 0, 0), to within 0.01 eV. Here k is in the reciprocal axes of the conventional cell."]}, "run_times": {"relaxation_and_ground_state": ["The learned potential PET-MAD, first guess at the structure, which DFT may not use (10 atoms): 15 s on 4 vCPUs (AMD EPYC).", "r²SCAN single point, 3 runs (10 atoms): from 6 s (36 k-points) to 12 s (200 k-points) on 4 vCPUs (AMD EPYC), summing to 28 s.", "r²SCAN relaxation (10 atoms, 48 k-points, 6 steps): 12 s on 4 vCPUs (AMD EPYC).", "r²SCAN single point with band energies, 2 runs (10 atoms, 48 k-points): 8 s (bands at 12 k-points) and 12 s (bands at 64 k-points) on 4 vCPUs (AMD EPYC).", "r²SCAN+SOC single point with band energies (10 atoms, 36 k-points, bands at 12 k-points): 8 s on 16 vCPUs (AMD EPYC).", "Together these used 7.1 vCPU-minutes."]}}